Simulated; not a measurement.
{"formula": "Sm2Co5Ga2", "space_group": "R-3m", "property": "magnetic moments under pressure", "method": {"name": "r²SCAN, from cells of slightly less and more volume with the shape and atoms relaxed, at 0 K", "program": "our DFT code", "known_error": "In our tests of r²SCAN on three strongly magnetic metals, the net moment's fall with pressure was within 12% of the measured one in two of them, but three times too small in YFe₂, and in 29 crystals whose d ln m/d ln V was 1 or more, another meta-GGA found no magnetic order in half, and typically differed by a factor of two in the rest; none of those tests used our PAW files with 4f in the core."}, "notes": ["The remaining notes are on the crystal's structure and ground state.", "Sm is calculated as trivalent, with its 4f electrons held in the core, so their moment and levels are left out. Its PAW file is pslibrary's, regenerated with an added f projector that was set by agreement with VASP.", "r²SCAN puts the magnetic metals Cr, Fe and Co too low in energy beside many of their compounds, so one that has been made can seem unstable, most of all where that element is among its competing phases.", "r²SCAN can give a metal moments that are too large, or that the real one lacks, and can choose the wrong order."], "structure": {"cell": {"a": 5.216, "c": 35.231}, "sites": [["Sm", "6c", 0, 0, 0.3526], ["Sm", "6c", 0, 0, 0.4505], ["Co", "3a", 0, 0, 0], ["Co", "9d", 0.5, 0, 0.5], ["Co", "18h", 0.1645, 0.8355, 0.9443], ["Ga", "6c", 0, 0, 0.1119], ["Ga", "6c", 0, 0, 0.2231]], "relaxed_in": "r²SCAN", "starting_structure": "a calculated one from the Materials Project"}, "values": {"log_moment_slope_with_log_volume": 1.35, "hydrostatic_bulk_modulus_GPa": 115}, "ground_state": {"method": "r²SCAN", "program": "our DFT code", "energy_above_hull_meV_per_atom": 105, "magnetic_order_without_4f_moments": "ferrimagnetic"}, "notes_on_the_results": {"notes": ["With 2% less and more volume (steps of 0.02 in ln V), and the shape and atoms relaxed, in the same magnetic order, the pressure changes by +2.42 and −2.20 GPa, which is a bulk modulus of 115 GPa. Each 1% of volume changes a by 0.34% and c by 0.31%.", "The integral of the spin density's size, which is 1.01 μB per atom, changes by −2.74% when squeezed and by +2.66% when stretched, so d ln m/d ln V is 1.35. The net moment changes by −0.016 and +0.013 μB per formula unit."]}, "run_times": {"this_property": ["Our DFT code, r²SCAN relaxation in a fixed cell, 5 runs (18 atoms, 392 k-points, spin-polarised): from 38 s (1 step) to 2.9 min (4 steps) on 16 vCPUs, summing to 10 min."]}}